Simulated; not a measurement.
{"formula": "Na4O(CO3)", "space_group": "P1", "property": "relaxed structure and formation energy", "method": {"name": "r²SCAN", "program": "dft", "known_error": "On oxides and halides in our tests, it missed measured formation enthalpies by 0.07 eV per atom and volumes by 1% on average. Its competing phases and elements may have used any of our builds. Put on one zero, their energies agreed within 0.13 meV per atom in nine of ten, but about one magnetic run in fifty ended in another state."}, "notes": ["DFT took every step of the relaxation. No distortion of lower symmetry was looked for, except any that an order of spins or orbitals brings, so the crystal may be unstable against one.", "The hull is built from a list of measured and predicted phases of these elements, in the same method. Most of those were relaxed by a learned potential and then loosely by DFT, which in a few left the potential's cell as it was.", "A label such as Na1 counts that element's sites, in the structure's order.", "The formation energy is relative to bcc Na, graphite and O₂ molecules.", "The gap in r²SCAN is typically 20 to 30% too narrow, by our tests."], "caution": "Some of these results are doubtful; see the notes after them.", "values": {"formation_energy_eV_per_atom": -1.653, "energy_above_hull_meV_per_atom": 50, "cohesive_energy_eV_per_atom": 4.24, "band_gap_eV": 2.29, "gap_is_direct": true, "least_direct_gap_eV": 2.29, "density_g_per_cm3": 2.2, "volume_Å3_per_atom": 14.07, "magnetic_order": "none", "dimensions_of_bonding": 3, "is_polar": true, "nearest_neighbours_Å": {"C–O": 1.29, "Na–O": 2.18}, "neighbours": {"Na1": "4 O at 2.18 to 2.37 Å [NaO₄, with angles of 56 to 130°]", "Na2": "5 O at 2.27 to 2.46 Å", "Na3": "4 O at 2.28 to 2.57 Å [NaO₄, with angles of 89 to 127°]", "Na4": "4 O (2 at 2.29, 1 at 2.34 and 1 at 2.42 Å) [NaO₄, with angles of 56 to 149°]", "C": "3 O (2 at 1.29 and 1 at 1.30 Å)", "O1": "6 Na at 2.18 to 2.30 Å", "O2 and O3": "1 C at 1.29 to 1.30 Å and 4 Na at 2.29 to 2.57 Å", "O4": "1 C at 1.29 Å and 3 Na (1 at 2.33, 1 at 2.37 and 1 at 2.46 Å)"}, "shortest_distances_of_other_pairs_Å": {"Na–C": 2.67, "Na–Na": 2.81}, "lowest_mixture_of_other_formulas": [{"formula": "Na2CO3", "space_group": "P2_1/c", "share_of_atoms": 0.667, "formation_energy_eV_per_atom": -1.877, "structure_is_by_analogy": true}, {"formula": "Na2O", "space_group": "Fm-3m", "share_of_atoms": 0.333, "formation_energy_eV_per_atom": -1.356, "structure_is_from": "the Materials Project"}], "energy_above_that_mixture_meV_per_atom": 50}, "structure": {"cell": {"a": 3.602, "b": 5.579, "c": 6.472, "alpha": 88.29, "beta": 81.78, "gamma": 79.68}, "sites": [["Na", "1a", 0, 0, 0], ["Na", "1a", 0.118, 0.3521, 0.376], ["Na", "1a", 0.4561, 0.425, 0.7805], ["Na", "1a", 0.631, -0.027, 0.5773], ["C", "1a", 0.4517, 0.7372, 0.248], ["O", "1a", 0.0395, 0.1863, 0.6996], ["O", "1a", 0.5363, 0.6225, 0.4161], ["O", "1a", 0.4622, -0.0311, 0.2293], ["O", "1a", 0.3495, 0.6248, 0.1009]], "relaxed_in": "r²SCAN", "before_relaxation": {"source": "a calculated one from the Alexandria database", "space_group": "P1", "cell": {"a": 3.513, "b": 6.008, "c": 6.915, "alpha": 76.15, "beta": 79.92, "gamma": 75.12}, "sites": [["Na", "1a", 0, 0, 0], ["Na", "1a", 0.1121, 0.419, 0.3598], ["Na", "1a", 0.4187, 0.4314, 0.7483], ["Na", "1a", 0.6692, 0.0044, 0.5856], ["C", "1a", 0.4392, 0.8305, 0.2958], ["O", "1a", 0.0331, 0.2153, 0.6923], ["O", "1a", 0.3067, 0.7414, 0.4776], ["O", "1a", 0.4268, 0.056, 0.2389], ["O", "1a", 0.5838, 0.6938, 0.1653]]}}, "notes_on_the_results": {"notes": ["The crystal's relaxation moved far from the starting structure.", "Through its 4 to 5 O, each Na shares edges with 0 to 3 Na and 0 to 1 C, and corners with 9 to 13 Na (Na–O–Na 87 to 175°) and 0 to 2 C. Through its 3 O, C shares edges with 3 Na, and corners with 5 Na.", "Another structure of this formula, one from the Materials Project in space group C2, lies 90 meV per atom above the crystal.", "No moments survive from a start with parallel spins.", "The band gap is direct, at Γ. The valence bands are as high at the zone-boundary point k = (0, 0.5, 0.5), to within 0.01 eV. Here k is in the reciprocal axes of the conventional cell."]}, "run_times": {"relaxation_and_ground_state": ["The learned potential PET-MAD, first guess at the structure, which DFT may not use (9 atoms): 16 s on 4 vCPUs (Intel Xeon).", "r²SCAN single point, 2 runs (9 atoms, spin-polarised): 17 s (72 k-points) and 20 s (80 k-points) on 4 vCPUs (Intel Xeon).", "r²SCAN single point, 2 runs (9 atoms, 300 k-points): 12 to 18 s each on 16 vCPUs (Intel Xeon).", "r²SCAN relaxation, 2 runs (9 atoms, 72 k-points): 6 s (6 steps) and 7 s (5 steps) on 16 vCPUs (Intel Xeon).", "r²SCAN relaxation, 2 runs (9 atoms): 9 s (60 k-points, 2 steps) and 27 s (56 k-points, 12 steps) on 4 vCPUs (Intel Xeon).", "r²SCAN single point with band energies (9 atoms, 72 k-points, bands at 250 k-points): 9 s on 16 vCPUs (Intel Xeon).", "r²SCAN single point with band energies (9 atoms, 72 k-points, bands at 43 k-points): 14 s on 4 vCPUs (Intel Xeon).", "Together these used 21 vCPU-minutes."]}}